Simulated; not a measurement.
{"formula": "Y2NbB6", "space_group": "P6/mmm", "property": "relaxed structure and formation energy", "method": {"name": "r²SCAN", "program": "dft", "known_error": "On alloys and other crystals with few anions or none in our tests, it missed measured formation enthalpies by 0.05 eV per atom and volumes by 1.5% on average. Its competing phases and elements may have used any of our builds. Put on one zero, their energies agreed within 0.13 meV per atom in nine of ten, but about one magnetic run in fifty ended in another state."}, "notes": ["A learned potential took the relaxation's first steps, and DFT finished it. No distortion of lower symmetry was looked for, except any that an order of spins or orbitals brings, so the crystal may be unstable against one.", "The hull is built from a list of measured and predicted phases of these elements, in the same method. Most of those were relaxed by a learned potential and then loosely by DFT, which in a few left the potential's cell as it was.", "In our tests the cohesive energies of 22 transition metals missed by 0.4 eV per atom on average, and a compound carries its elements' errors in proportion.", "The states at the Fermi level are averaged over about 0.1 eV.", "The formation energy is relative to hcp Y (ferromagnetic in r²SCAN, unlike the real metal; the moments lower that metal by about 40 meV per Y atom), bcc Nb and α-rhombohedral B.", "Our list of phases has no other structure of this formula, so none was compared."], "values": {"formation_energy_eV_per_atom": -0.72, "energy_above_hull_meV_per_atom": 19, "cohesive_energy_eV_per_atom": 6.48, "band_gap_eV": 0.0, "states_at_fermi_level_per_eV_per_atom": 0.21, "unenhanced_sommerfeld_coefficient_mJ_per_K2_per_mol_of_atoms": 0.49, "density_g_per_cm3": 5.64, "volume_Å3_per_atom": 10.98, "magnetic_order": "none", "dimensions_of_bonding": 3, "is_polar": false, "nearest_neighbours_Å": {"B–B": 1.78, "Nb–B": 2.55, "Y–B": 2.64}, "neighbours": {"Y": "12 B at 2.64 Å, 3 Nb at 3.22 Å and 5 Y (3 at 3.22 and 2 at 3.66 Å)", "Nb": "12 B at 2.55 Å and 6 Y at 3.22 Å", "B": "3 B (2 at 1.78 and 1 at 2.02 Å, the nearest two 120° apart), 2 Nb at 2.55 Å and 4 Y at 2.64 Å"}, "shortest_distances_of_other_pairs_Å": {"Nb–Nb": 3.66}, "lowest_mixture_of_other_formulas": [{"formula": "YNbB4", "space_group": "P6/mmm", "share_of_atoms": 0.667, "formation_energy_eV_per_atom": -0.794, "structure_is_from": "OQMD"}, {"formula": "YB2", "space_group": "P6/mmm", "share_of_atoms": 0.333, "formation_energy_eV_per_atom": -0.629, "structure_is_from": "the Materials Project"}], "energy_above_that_mixture_meV_per_atom": 19}, "structure": {"cell": {"a": 5.585, "c": 3.658}, "sites": [["Y", "2c", "1/3", "2/3", 0], ["Nb", "1a", 0, 0, 0], ["B", "6k", 0.3193, 0, 0.5]], "relaxed_in": "r²SCAN", "before_relaxation": {"source": "a guess, made by putting other elements into another crystal's structure, and relaxing or resizing it with learned potentials", "space_group": "P6/mmm", "cell": {"a": 5.557, "c": 3.693}, "sites": [["Y", "2c", "1/3", "2/3", 0], ["Nb", "1a", 0, 0, 0], ["B", "6k", 0.3213, 0, 0.5]]}}, "notes_on_the_results": {"notes": ["The relaxed crystal is itself among the listed phases, one built by analogy with a form of Sc₂NbB₆.", "No lower state came from starting with parallel or opposed spins."]}, "run_times": {"relaxation_and_ground_state": ["The learned potential PET-MAD, first guess at the structure, which DFT may not use (9 atoms): 13 s on 4 vCPUs (AMD EPYC).", "r²SCAN single point, 8 runs: from 6 s (9 atoms, 480 k-points, light settings) to 15 s (18 atoms, 245 k-points, spin-polarised, light settings) on 4 vCPUs (AMD EPYC), summing to 73 s.", "r²SCAN single point, 2 runs (18 atoms, 240 k-points, spin-polarised, light settings): 8 to 10 s each on 16 vCPUs (AMD EPYC).", "r²SCAN relaxation (9 atoms, 490 k-points, 6 steps): 12 s on 4 vCPUs (AMD EPYC).", "r²SCAN relaxation (9 atoms, 1,134 k-points, 4 steps): 8 s on 16 vCPUs (AMD EPYC).", "r²SCAN single point with band energies (9 atoms, 539 k-points, bands at 190 k-points): 11 s on 4 vCPUs (AMD EPYC).", "Together these used 14 vCPU-minutes."]}}